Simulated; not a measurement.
{"formula": "LaNiIn4", "space_group": "Cmcm", "property": "electric field gradients and quadrupole couplings", "method": {"name": "r²SCAN", "program": "our DFT code", "known_error": "In our tests on 74 crystals, 83 quadrupole couplings of various elements lay typically 10% from the measured ones, and within 25% four times in five, though small ones can be far off."}, "notes": ["The gradients are for atoms at rest. Vzz is the tensor's principal value of largest size. A coupling is the size of eQVzz/h, for the isotope's tabulated quadrupole moment Q (Stone, IAEA, INDC(NDS)-0833, 2021). A site's number counts its element's sites in the structure's order.", "Spin–orbit coupling is left out, which can move the gradients at and beside In. In our tests it moved some heavy elements' by next to nothing, and Bi's in Bi₂Se₃ by over half.", "The gradient at Ni is less sure than the known error says. In our repeats of gradients over 0.3 × 10²¹ V/m² that passed our other checks, our DFT code's and VASP's sizes differed by over a quarter at 17 of 48 sites of Ni and 12 of 44 of Ir, against 4% of all others."], "caution": "Some of these results are doubtful; see the notes after them.", "values": {"sites": {"La": {"Vzz_1e21_V_per_m2": 6.64, "asymmetry": 0.33, "isotope": "139La", "quadrupole_coupling_size_MHz": 33.1, "highest_NQR_line_MHz": 7.01}, "Ni": {"Vzz_1e21_V_per_m2": -1.17, "asymmetry": 0.23, "isotope": "61Ni", "quadrupole_coupling_size_MHz": 4.59, "highest_NQR_line_MHz": 2.31}, "In1": {"Vzz_1e21_V_per_m2": 8.38, "asymmetry": 0.79, "Vzz_axis": "at 46° to its shortest bond (to In)", "isotope": "115In", "quadrupole_coupling_size_MHz": 156, "highest_NQR_line_MHz": 24.7}, "In2": {"Vzz_1e21_V_per_m2": -15.9, "asymmetry": 0.37, "Vzz_axis": "along b (towards a neighbouring Ni)", "isotope": "115In", "quadrupole_coupling_size_MHz": 297, "highest_NQR_line_MHz": 48.9}, "In3": {"Vzz_1e21_V_per_m2": 9.67, "asymmetry": 0.9, "Vzz_axis": "at 51° to its shortest bond (to Ni)", "isotope": "115In", "quadrupole_coupling_size_MHz": 181, "highest_NQR_line_MHz": 28.0}}}, "structure": {"cell": {"a": 4.497, "b": 16.949, "c": 7.24}, "sites": [["La", "4c", 0, 0.3831, 0.25], ["Ni", "4c", 0, 0.7263, 0.25], ["In", "4a", 0, 0, 0], ["In", "4c", 0, 0.5768, 0.25], ["In", "8f", 0, 0.1899, 0.0495]], "relaxed_in": "r²SCAN", "starting_structure": "a measured one from the Crystallography Open Database"}, "ground_state": {"method": "r²SCAN", "program": "our DFT code", "energy_above_hull_meV_per_atom": 0, "magnetic_order": "none"}, "notes_on_the_results": {"notes": ["By Löwdin's projections, In1's p orbital along the axis of Vzz holds 0.58 electrons, and the two across it 0.70 each on average; In2's p orbital along the axis of Vzz holds 0.78 electrons, and the two across it 0.61 each on average; In3's p orbital along the axis of Vzz holds 0.66 electrons, and the two across it 0.78 each on average. These counts move charge from anions to cations, so they compare only between sites with like neighbours, and to about 0.03 electron. In our tests an imbalance of under 0.2 electron followed the gradient poorly.", "At La and Ni, a coarser mesh of k-points may change the gradient by up to a quarter, or by 0.04 × 10²¹ V/m² where it is small.", "Where the asymmetry is near 1, Vzz's sign and axis say little."]}, "run_times": {"this_property": ["Our DFT code, r²SCAN single point with electric field gradients, 2 runs (12 atoms): 14 s (360 k-points) and 20 s (756 k-points) on 16 vCPUs (Intel Xeon).", "Our DFT code, r²SCAN single point (12 atoms, 360 k-points): 19 s on 16 vCPUs (AMD EPYC).", "Together these used 14 vCPU-minutes."]}}